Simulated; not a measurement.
{"formula": "BaNd2MnS5", "space_group": "I4/mcm", "property": "effective masses", "method": {"name": "r²SCAN without spin–orbit coupling or phonons, as the bare bands' conductivity masses, averaged over each edge's carriers at 300 K", "program": "Our DFT code and BoltzTraP2 26.3.1", "known_error": "We have no test on magnets, whose masses depend strongly on the functional."}, "notes": ["A carrier's mass is the harmonic mean over directions.", "The distance to the next band is the least at one k-point, among the states within 0.1 eV of the edge.", "Real 4f levels, which are left out, can lie within the gap, and then take the place of a band edge.", "The moments are held in their order, which a real crystal may have lost at 300 K. Another order, even of nearly the same energy, can halve or double a heavy mass.", "Coordinates of k are in the reciprocal axes of the conventional cell.", "The remaining notes are on the crystal's structure and ground state.", "Nd is calculated as trivalent, with its 4f electrons held in the core, so their moment and levels are left out. Its PAW file is pslibrary's, regenerated with an added f projector that was set by agreement with VASP.", "r²SCAN can choose the wrong magnetic order, or give one to a crystal that really has none."], "caution": "Some of these results are doubtful; see the notes after them.", "structure": {"cell": {"a": 7.911, "c": 13.772}, "sites": [["Ba", "4a", 0, 0, 0.25], ["Nd", "8h", 0.1618, 0.6618, 0], ["Mn", "4b", 0, 0.5, 0.25], ["S", "4c", 0, 0, 0], ["S", "16l", 0.1509, 0.6509, 0.3668]], "relaxed_in": "r²SCAN", "starting_structure": "a measured one from the Crystallography Open Database"}, "values": {"electron_mass_mₑ": 0.53, "electron_masses_by_direction_mₑ": {"in the ab plane": 0.41, "along c": 1.2}, "electron_density_of_states_mass_mₑ": 0.56, "effective_density_of_conduction_states_at_300_K_per_cm3": 1.1e+19, "conduction_bottom_at": "zone-boundary point k = (0, 0, 1)", "distance_to_the_next_conduction_band_of_its_spin_eV": 0.4, "hole_mass_mₑ": 2.5, "hole_masses_by_direction_mₑ": {"in the ab plane": 3.4, "along c": 1.7}, "hole_density_of_states_mass_mₑ": 6.2, "effective_density_of_valence_states_at_300_K_per_cm3": 3.9e+20, "valence_top_at": "near k = (0.24, 0.24, 0)", "distance_to_the_next_valence_band_of_its_spin_eV": 0.0}, "ground_state": {"method": "r²SCAN", "program": "our DFT code", "energy_above_hull_meV_per_atom": 8, "magnetic_order_without_4f_moments": "antiferromagnetic"}, "notes_on_the_results": {"notes": ["HSE06 puts the valence top at zone-boundary point k = (0, 0, 1), so the holes' masses may differ from these.", "The remaining notes are on the crystal's structure and ground state.", "Without a U, the gap in r²SCAN of a compound with moments on an open d shell can be several times too narrow."]}, "run_times": {"this_property": ["Our DFT code, r²SCAN single point with band energies, 6 runs (18 atoms, 5×5×5 k-mesh, spin-polarised): from 22 s (bands at 1 k-point) to 1.8 min (bands at 320 k-points) on 16 vCPUs (AMD EPYC), summing to 6.7 min.", "BoltzTraP2, band interpolation and Boltzmann transport (18 atoms, 10 bands, 281 irreducible k-points): 4 s on 4 vCPUs (AMD EPYC).", "Together these used 1.8 vCPU-hours."]}}